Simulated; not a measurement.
{"formula": "BaY5Zn6", "space_group": "Cmmm", "property": "orbital make-up of the electronic states", "method": {"name": "r²SCAN, with Löwdin's projections of the states", "program": "our DFT code", "known_error": "In our tests on 61 crystals, our DFT code and VASP agreed within 0.05 eV on a centre and 1 point on a share nine times in ten, but another choice of orbitals often changes a share by 10 to 60% of itself, and typically moves a centre by 0.1 eV, or by 0.3 for an early metal's d and 0.7 for a metal's p."}, "notes": ["Our DFT code projects the states on free atoms' orbitals, made orthogonal by Löwdin's method, and our own script averages over energy, so counts and shares are approximate.", "A shell's centre is the mean energy of the middle 80% of its filled states, over all its element's atoms, and its marks are the means around their 10% and 90% points. Its count includes its share of the bonds, so a formally empty shell has one too.", "In our tests against measurement (in arXiv:1505.05245 and arXiv:2007.11150), r²SCAN put the d states of Zn and Cd 1.6 to 3.2 eV too high.", "Energies are from the Fermi level, and states are counted down to −17 eV. A shell may have gaps between its marks, so its centre is a mean and needn't be a level. Weight in a distant band can pull a mark far out, and the centre too.", "Densities of states are of both spins, and are converged to about 5%, except beside narrow peaks and in dips. Those at the Fermi level are averaged over about 0.1 eV, so beside a steep edge they take in its tail.", "The rest of the states lies in shells that aren't named, such as most elements' outer s, or in no orbital, as between the atoms. Most metals' empty p shells aren't projected on, so their neighbours' counts and shares take in part of that weight.", "The empty d shell of Ba is projected on for the shares, and not for the counts.", "The d shells of Ba and Y are wide enough to take in part of the neighbours' states, so their weight in the filled states and at the Fermi level can be too high.", "These states are calculated without spin–orbit coupling, which would split Ba 5p."], "values": {"filled_shells": {"Ba 5p": {"electrons_per_atom": 5.9, "centre_eV": -13.64, "lower_mark_eV": -13.7, "upper_mark_eV": -13.2}, "Y 4d": {"electrons_per_atom": 2.5, "centre_eV": -1.7, "lower_mark_eV": -4.7, "upper_mark_eV": -0.3}, "Zn 3d": {"electrons_per_atom": 9.9, "centre_eV": -7.22, "lower_mark_eV": -7.3, "upper_mark_eV": -7.1}}, "states_at_the_fermi_level_per_eV_per_atom": 0.72, "mean_states_per_eV_per_atom_in_ranges_from_the_fermi_level": {"−1.5 to 0 eV": 0.7, "−0.3 to 0 eV": 0.72, "0 to 0.3 eV": 0.97, "0 to 1.5 eV": 0.73}, "shares_at_the_fermi_level_percent": {"Y 4d": 61, "Ba 5d": 9, "Zn 3d": 1, "the rest": 29}, "states_at_the_fermi_level_per_eV_per_atom_of_its_element": {"Ba 5d": 0.82, "Y 4d": 1.06, "Zn 3d": 0.013}}, "structure": {"cell": {"a": 5.128, "b": 15.573, "c": 7.244}, "sites": [["Ba", "2a", 0, 0, 0], ["Y", "2d", 0, 0, 0.5], ["Y", "4i", 0, 0.3305, 0], ["Y", "4j", 0, 0.3387, 0.5], ["Zn", "4l", 0, 0.5, 0.276], ["Zn", "8n", 0, 0.1769, 0.2678]], "relaxed_in": "r²SCAN", "starting_structure": "a guess, made by putting other elements into a known structure and scaling its cell"}, "ground_state": {"method": "r²SCAN", "program": "our DFT code", "energy_above_hull_meV_per_atom": 85, "magnetic_order": "none"}, "notes_on_the_results": {"notes": ["Within 1.5 eV of the Fermi level the density of states, per eV and atom and averaged over about 0.1 eV, is highest (1.22) at +1.35 eV. Within 1.5 eV of the Fermi level it is lowest (0.29) at +0.95 eV."]}, "run_times": {"this_property": ["Our DFT code, r²SCAN single point with density of states, 2 runs (12 atoms, 245 k-points, 1,764-point k-mesh for the density of states): 46 to 49 s each on 16 vCPUs (AMD EPYC).", "Of these, the runs added for the analysis of the shells (methods run: r²SCAN) used 13 vCPU-minutes.", "Of these, the runs added for the analysis of the Fermi level (methods run: r²SCAN) used 12 vCPU-minutes.", "A calculation may also rest on runs that weren't added for it."]}}